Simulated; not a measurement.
{"series": "Core levels of the products of the adsorption of the hydrides of Ge, As, Se and Br on bare Pd(111)", "what_changes": "the element", "about": "These values are gathered from the members' own records, and the series may have further members that aren't given here. A pair of members is compared in the methods that have both. The methods disagree on it if two put it in opposite orders, each by more than any stated margin, and it's otherwise too close to tell if one is within that margin. Signs are counted likewise. A percentage is null where the mean size is within the margin. Agreement between methods doesn't show that they're right.", "quantities": [{"quantity": "shift of the named atom's line from the free molecule's, in eV", "methods_and_checks": ["Plane-wave PAW DFT in VASP 6.6.1, as the difference of total energies with and without a core hole, corrected on a surface for the hole's periodic images. Each functional takes the same structure, which r²SCAN+rVV10 in our DFT code relaxed, mostly from a learned potential's proposal. Each element's binding energies are tied to one measured line, so the functionals' agreement on their size shows little, and it's their changes between members that test them. The runs have a frozen core, and on our test molecules r²SCAN's 2p shifts of Al, Si, P and S were on average 6 to 7% larger than all-electron PySCF's, by up to 0.6 eV, and some metals' were off by as large a share or more. A small shift whose initial- and final-state parts nearly cancel can be off by a larger one. A member with unlike atoms of an element gives the sort that its note names. Unless the quantity names an element, that atom can be of another element from one member to the next, as the one that binds comes first. Outside metals each face has its own zero, its vacuum level, so a change of binding energy between faces includes that of their potentials, and spectra wouldn't show it as it stands. Members can differ in their site and coverage, and their own records have the known errors."], "members": [{"member": "GeH4", "note": "3d5/2 of Ge in GeH, bonded to H, and to 3 Pd of the surface; counted from free GeH4's Ge bonded to 4 H; its sort is unchecked against measurements", "r²SCAN": -2.42, "RPBE": -2.48, "PBEsol": -2.17}, {"member": "AsH3", "note": "3d5/2 of As, bonded to 3 Pd of the surface; counted from free AsH3's As bonded to 3 H; its sort is unchecked against measurements", "r²SCAN": -2.94, "RPBE": -2.98, "PBEsol": -2.6}, {"member": "HBr", "note": "3d5/2 of Br, bonded to 3 Pd of the surface; counted from free HBr's Br bonded to H", "r²SCAN": -3.52, "RPBE": -3.59, "PBEsol": -3.28}], "agreement": {"margin": 0.1, "all methods": {"on_each_member's_sign": {"agree": 3, "disagree": 0}, "on_each_pair's_order": {"agree": 3, "disagree": 0}}, "RPBE against r²SCAN": {"on_each_member's_sign": {"agree": 3, "disagree": 0}, "on_each_pair's_order": {"agree": 3, "disagree": 0}, "mean_difference": -0.0567, "mean_absolute_difference_as_percent_of_the_mean_size": 1.9, "mean_absolute_difference_in_changes_between_members_as_percent_of_their_mean_size": 2.7}, "PBEsol against r²SCAN": {"on_each_member's_sign": {"agree": 3, "disagree": 0}, "on_each_pair's_order": {"agree": 3, "disagree": 0}, "mean_difference": 0.277, "mean_absolute_difference_as_percent_of_the_mean_size": 9.3, "mean_absolute_difference_in_changes_between_members_as_percent_of_their_mean_size": 9.1}}}, {"quantity": "shift from the substrate's own line, of a surface atom that the species has changed, in eV", "methods_and_checks": ["Plane-wave PAW DFT in VASP 6.6.1, as the difference of total energies with and without a core hole, corrected on a surface for the hole's periodic images. Each functional takes the same structure, which r²SCAN+rVV10 in our DFT code relaxed, mostly from a learned potential's proposal. Each element's binding energies are tied to one measured line, so the functionals' agreement on their size shows little, and it's their changes between members that test them. The runs have a frozen core, and on our test molecules r²SCAN's 2p shifts of Al, Si, P and S were on average 6 to 7% larger than all-electron PySCF's, by up to 0.6 eV, and some metals' were off by as large a share or more. A small shift whose initial- and final-state parts nearly cancel can be off by a larger one. A member with unlike atoms of an element gives the sort that its note names. Unless the quantity names an element, that atom can be of another element from one member to the next, as the one that binds comes first. Outside metals each face has its own zero, its vacuum level, so a change of binding energy between faces includes that of their potentials, and spectra wouldn't show it as it stands. Members can differ in their site and coverage, and their own records have the known errors."], "members": [{"member": "GeH4", "note": "3d5/2 of surface Pd bonded to H and 9 Pd, and to Ge of the species; its sort is unchecked against measurements", "r²SCAN": 0.87, "RPBE": 0.78, "PBEsol": 0.73}, {"member": "AsH3", "note": "3d5/2 of surface Pd bonded to 9 Pd, and to As of the species; its sort is unchecked against measurements", "r²SCAN": 0.74, "RPBE": 0.66, "PBEsol": 0.62}, {"member": "HBr", "note": "3d5/2 of surface Pd bonded to 9 Pd, and to Br of the species", "r²SCAN": -0.01, "RPBE": -0.03, "PBEsol": -0.04}], "agreement": {"margin": 0.1, "all methods": {"on_each_member's_sign": {"agree": 2, "disagree": 0, "too_close_to_tell": 1}, "on_each_pair's_order": {"agree": 3, "disagree": 0}}, "RPBE against r²SCAN": {"on_each_member's_sign": {"agree": 2, "disagree": 0, "too_close_to_tell": 1}, "on_each_pair's_order": {"agree": 3, "disagree": 0}, "mean_difference": -0.0633, "mean_absolute_difference_as_percent_of_the_mean_size": 11.7, "mean_absolute_difference_in_changes_between_members_as_percent_of_their_mean_size": 8.0}, "PBEsol against r²SCAN": {"on_each_member's_sign": {"agree": 2, "disagree": 0, "too_close_to_tell": 1}, "on_each_pair's_order": {"agree": 3, "disagree": 0}, "mean_difference": -0.0967, "mean_absolute_difference_as_percent_of_the_mean_size": 17.9, "mean_absolute_difference_in_changes_between_members_as_percent_of_their_mean_size": 12.5}}}]}